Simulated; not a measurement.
{"formula": "SmOs4B4", "space_group": "P4_2/n", "property": "surface energy and work function", "of": {"face": "(1 1 0)", "termination": "half a plane of Sm, with B at 0.63 Å beneath it as cut"}, "method": {"name": "r²SCAN on a slab", "program": "our DFT code", "known_error": "In our r²SCAN tests, work functions were 0.2 eV too low on average and up to 0.7 (37 faces of 16 crystals), and five elements' mean surface energies within 21% of measurement; compounds' are untested."}, "notes": ["The surface stress is rough: in our test on one face of a metal, it went from 0.8 to 1.9 N/m with the mesh and the thickness.", "The cut leaves half of one plane on each side, and a face that ends in a whole plane can have very different values.", "The cut breaks 18.7 Sm–B (2.91 to 3.06 Å), 18.7 Sm–Os (3.20 Å), 9.4 Os–B (2.15 Å), 4.7 B–B (1.77 Å) and 4.7 Os–Os (2.89 Å) bonds per nm², besides 9.4 Sm–B (3.46 Å) contacts, for the two new faces together.", "The slab is bare and stoichiometric. A learned potential (PET-OMat) chose its cut and starting positions, from which r²SCAN relaxed it. A reconstruction may have been missed, and no other thickness was tried.", "The values leave out spin–orbit coupling.", "The remaining notes are on the crystal's structure and ground state.", "Sm is calculated as trivalent, with its 4f electrons held in the core, so their moment and levels are left out. Its PAW file is pslibrary's, regenerated with an added f projector that was set by agreement with VASP.", "The ground state's values with spin–orbit coupling are our DFT code's without it, plus the changes that VASP finds in r²SCAN, since our DFT code can't add it with our PAW files that hold 4f electrons in the core."], "structure": {"origin_choice": 2, "cell": {"a": 7.559, "c": 3.991}, "sites": [["Sm", "2a", 0.25, 0.25, 0.25], ["Os", "8g", 0.1042, 0.6432, 0.1372], ["B", "8g", 0.0312, 0.914, 0.1391]], "relaxed_in": "r²SCAN", "starting_structure": "a calculated one from the Materials Project", "slab": {"atoms": 72, "thickness_A": 10.7, "surface_cell": {"a": 7.98, "b": 10.69, "gamma": 90.0}}}, "values": {"surface_energy_J_per_m2": 2.33, "work_function_eV": 3.38, "tensile_surface_stress_averaged_over_directions_N_per_m": 0.3, "outer_atoms_move_out_from_slab_middle_A": {"Sm": -0.29}}, "ground_state": {"method": "r²SCAN", "program": "our DFT code", "energy_above_hull_meV_per_atom": 0, "magnetic_order_without_4f_moments": "none"}, "notes_on_the_results": {"notes": ["Another cut of this face gives 2.35 J/m², as the mean of its two sides."]}, "run_times": {"this_property": ["The learned potential PET-OMat, first guess at the structure, which DFT may not use (18 atoms): 10 s on 4 vCPUs (AMD EPYC).", "The learned potential PET-OMat, screening and relaxations of candidate slabs, 3 runs (at most 112 atoms): from 94 s (1 face) to 7.2 min (13 faces) on 16 vCPUs (AMD EPYC), summing to 11 min.", "Our DFT code, r²SCAN relaxation in a fixed cell, 5 runs (cell with vacuum): from 52 s (36 atoms, 50 k-points, 6 steps) to 5.1 min (72 atoms, 25 k-points, 8 steps) on 16 vCPUs, summing to 11 min.", "Our DFT code, r²SCAN single point, 10 runs: from 18 s (18 atoms, 1,088 k-points) to 2.4 min (36 atoms, 504 k-points) on 16 vCPUs, summing to 12 min.", "Together these used 9.0 vCPU-hours.", "These runs were for 5 cuts of its faces together."]}}